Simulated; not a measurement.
{"formula": "Pb5Al3F19", "space_group": "I4cm", "property": "relaxed structure and formation energy", "method": {"name": "r²SCAN", "program": "dft", "known_error": "On oxides and halides in our tests, it missed measured formation enthalpies by 0.07 eV per atom and volumes by 1% on average. Its competing phases and elements may have used any of our builds. Put on one zero, their energies agreed within 0.13 meV per atom in nine of ten, but about one magnetic run in fifty ended in another state."}, "notes": ["The values with spin–orbit coupling rest on a further run, with no atom moved. All the others leave it out. In our tests on four compounds of Pb, formation energies lay 0.12 eV per atom below measured enthalpies on average without the coupling, and 0.03 below with it.", "The hull is built from a list of measured and predicted phases of these elements, in the same method. Most of those were relaxed by a learned potential and then loosely by DFT, which in a few left the potential's cell as it was.", "Without spin–orbit coupling, which lowers free atoms of Tl, Pb, Bi and Po, the cohesive energy is too high.", "A label such as Pb1 counts that element's sites, in the structure's order.", "The formation energy is relative to fcc Pb, fcc Al and F₂ molecules.", "Without spin–orbit coupling, the gap in r²SCAN of a halide of Tl or Pb is typically about 10% too narrow.", "With spin–orbit coupling a gap in r²SCAN is usually too narrow, so it needn't be nearer the real one than the gap without."], "caution": "Some of these results are doubtful; see the notes after them.", "structure": {"cell": {"a": 14.113, "c": 7.445}, "sites": [["Pb", "4b", 0.5, 0, 0], ["Pb", "16d", 0.0747, 0.2234, 0.1165], ["Al", "4a", 0, 0, 0.4456], ["Al", "8c", 0.1609, 0.6609, 0.1543], ["F", "4a", 0, 0, 0.1998], ["F", "8c", 0.0782, 0.5782, 0.2498], ["F", "8c", 0.1165, 0.6165, 0.6251], ["F", "8c", 0.2443, 0.7443, 0.071], ["F", "16d", 0.0529, 0.1148, 0.4537], ["F", "16d", 0.067, 0.3069, 0.4955], ["F", "16d", 0.1132, 0.2488, 0.8052]], "relaxed_in": "r²SCAN", "before_relaxation": {"source": "a measured one from the Crystallography Open Database", "space_group": "I4cm", "cell": {"a": 14.07, "c": 7.3}, "sites": [["Pb", "4b", 0.5, 0, 0], ["Pb", "16d", 0.074, 0.2251, 0.135], ["Al", "4a", 0, 0, 0.447], ["Al", "8c", 0.1628, 0.6628, 0.156], ["F", "4a", 0, 0, 0.197], ["F", "8c", 0.0761, 0.5761, 0.232], ["F", "8c", 0.1165, 0.6165, 0.614], ["F", "8c", 0.2479, 0.7479, 0.066], ["F", "16d", 0.054, 0.1175, 0.462], ["F", "16d", 0.0706, 0.303, 0.493], ["F", "16d", 0.114, 0.2478, 0.809]]}}, "values": {"formation_energy_eV_per_atom": -3.163, "energy_above_hull_meV_per_atom": 2, "cohesive_energy_eV_per_atom": 4.7, "band_gap_eV": 5.7, "gap_is_direct": false, "least_direct_gap_eV": 5.81, "density_g_per_cm3": 6.62, "volume_Å3_per_atom": 13.73, "magnetic_order": "none", "formation_energy_with_spin_orbit_eV_per_atom": -3.091, "band_gap_with_spin_orbit_eV": 5.15, "least_direct_gap_with_spin_orbit_eV": 5.21, "dimensions_of_bonding": 3, "is_polar": true, "nearest_neighbours_Å": {"Al–F": 1.78, "Pb–F": 2.34}, "neighbours": {"Pb1": "10 F (4 at 2.43, 2 at 2.51 and 4 at 2.88 Å)", "Pb2": "6 F at 2.34 to 2.75 Å [2 more F at 2.96 to 3.02 Å]", "Al1 and Al2": "6 F at 1.78 to 1.89 Å [AlF₆ octahedron, angles 87 to 98°]", "F1": "2 Al at 1.83 and 1.89 Å (180° apart)", "F2 and F4": "1 Al at 1.78 to 1.80 Å and 2 Pb at 2.43 to 2.59 Å", "F3": "3 Pb (2 at 2.34 and 1 at 2.51 Å)", "F5": "1 Al at 1.79 Å and 2 Pb at 2.66 and 2.75 Å", "F6": "1 Al at 1.83 Å and 2 Pb at 2.49 and 2.88 Å", "F7": "1 Al at 1.83 Å and 1 Pb at 2.41 Å (Al–F–Pb 141°)"}, "shortest_distances_of_other_pairs_Å": {"Pb–Al": 3.41, "Pb–Pb": 3.72, "Al–Al": 3.72}, "lowest_mixture_of_other_formulas": [{"formula": "Pb3Al2F12", "space_group": "P2_1/c", "share_of_atoms": 0.944, "formation_energy_eV_per_atom": -3.201, "structure_is_from": "the Materials Project"}, {"formula": "PbF2", "space_group": "Fm-3m", "share_of_atoms": 0.056, "formation_energy_eV_per_atom": -2.557, "structure_is_from": "the Materials Project"}], "energy_above_that_mixture_meV_per_atom": 2}, "measured": ["Measured at 160 K: a = 14.070 Å and c = 7.300 Å (Sarraute et al., Acta Crystallographica B, 1996; COD 2101451). The relaxed volume is 2.6% larger. In the measured cell, the relaxed fractional coordinates put every atom within 0.15 Å of its measured place.", "Measured: volume 13.38 Å³/atom (160 K, diffraction)."], "notes_on_the_results": {"notes": ["DFT reaches this structure both by itself and after a learned potential has taken the relaxation's first steps. No distortion of lower symmetry was looked for, except any that an order of spins or orbitals brings, so the crystal may be unstable against one.", "Through its 10 F, Pb1 shares faces with 2 Al, edges with 6 Pb, and corners with 2 Al. Through its 6 F, Pb2 shares edges with 2 Pb and 1 Al, and corners with 2 Pb (Pb–F–Pb 121°) and 3 Al. Through its 6 F, Al1 shares edges with 4 Pb, and corners with 2 Al (Al–F–Al 180°). Through its 6 F, Al2 shares a face with 1 Pb, and corners with 7 Pb.", "Another structure of this formula, one from the Materials Project in space group P-1, lies 2 meV per atom above the crystal, which counts as a tie, and has nearly the same volume.", "The relaxed crystal is itself among the listed phases, one from the Materials Project, and the Materials Project or the COD lists a sample in its space group.", "No moments survive from a start with parallel spins.", "The band gap is indirect, from the zone-boundary point k = (0.5, 0.5, 0) to a point near k = (0, 0, 0.42). The least direct gap lies at a point near k = (0, 0, 0.31). Here k is in the reciprocal axes of the conventional cell.", "Its band edges weren't searched for again with spin–orbit coupling, so its gap with that may be too wide."]}, "run_times": {"relaxation_and_ground_state": ["The learned potential PET-MAD, first guess at the structure, which DFT may not use (54 atoms): 15 s on 4 vCPUs (AMD EPYC).", "r²SCAN single point, 2 runs (54 atoms, spin-polarised): 20 s (3×3×3 k-mesh) and 22 s (24 k-points) on 16 vCPUs (AMD EPYC).", "r²SCAN single point (54 atoms, 3×3×3 k-mesh): 32 s on 4 vCPUs (AMD EPYC).", "r²SCAN relaxation, 4 runs (54 atoms): from 27 s (3×3×3 k-mesh, 5 steps) to 33 s (81 k-points, 2 steps) on 16 vCPUs (AMD EPYC), summing to 2.0 min.", "r²SCAN single point with band energies, 3 runs (54 atoms, 3×3×3 k-mesh): from 29 s (bands at 23 k-points) to 52 s (bands at 36 k-points) on 16 vCPUs, summing to 2.1 min.", "r²SCAN+SOC single point with band energies (54 atoms, 3×3×3 k-mesh, bands at 12 k-points): 86 s on 16 vCPUs (AMD EPYC).", "Together these used 1.7 vCPU-hours."]}}